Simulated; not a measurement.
{"material": "amorphous SiO₂/largely crystalline HfO₂ with an oxide layer of 75% Nb and 25% Sc", "family": "dipole layers between amorphous silica and largely crystalline hafnia", "design": {"dopant": "Sc", "codopant": "Nb", "share": 75}, "added_cations_1e14_per_cm2": {"Nb": 5.44, "Sc": 1.81}, "method": "Learned potentials made this structure. NEP89 quenched the two films, and PET-MAD relaxed them, and then, with every mass set to 25 u, melted the middle of the stack at 5000 K, held it at 3200 K for 4.5 ps, cooled it to 1400 K in 9 ps and then to 100 K, and relaxed it. r²SCAN at 500 eV (PAW, Γ point, dipole correction) then relaxed it for up to 12 steps, towards 0.12 eV/Å. Atoms tagged 0 stayed where the potentials put them, and those tagged 2 moved as one body. The undoped stacks' and crystalline oxides' values were calculated beforehand in the DFT code, with the same PAW files. A threshold shift is the vacuum step of a blank, which is the same stack with a layer of HfO₂, less this stack's.", "check_against_measurements": "This method missed its check: for six elements, differences between mean shifts were 0.32 V off, where 0.25 was allowed and predicting no change gives 0.44. That supports a large change's direction, and not its size. The other quantities are unchecked. No measured shift was compared for Nb. Measured with Sc alone, in other stacks: −0.05 V for a whole film of its oxide, with fixed charge taken out (Adachi et al., ECS Transactions 11(4), 157, 2007).", "limits": "There is no silicon channel, gate metal or fixed charge, and the layer was put at the interface by hand. The potentials have no explicit long-range electrostatics. PET-MAD's energies favour large dipoles more than r²SCAN's do, so it probably exaggerates differences between layers. The slab's free faces can set its gap. The melt's height is fixed by an assumed volume for each oxide, which the added thickness mostly repeats.", "note": "This is one small glass. Its step scatters from glass to glass by 0.6 to 1.2 V, depending on the layer, so only the mean of many is a prediction. A state's shares are as the DFT code divides it among the atoms, and another division would give other shares.", "zero_of_the_shifts": "The blank only adds HfO₂ to HfO₂, which should shift nothing, yet its vacuum step lies 0.26 ± 0.05 V from that of the stack with no layer, for an unknown cause. So the zero of these shifts is unsure by about that much, and those from the blank were mostly more negative than the measured ones. This layer's mean shift is negative from the blank and positive from the stack with no layer, so the calculation doesn't show which way it moves a threshold.", "threshold_shift_of_all_cells_V": {"mean": -0.205, "standard_error": 0.066, "cells": 126, "mean_from_the_stack_with_no_layer": 0.056}, "r2SCAN": {"vacuum_step_hafnia_less_silica_eV": -1.884, "slab_gap_eV": 3.376, "highest_filled_state_shares": {"O": 0.94, "Si": 0.03, "Hf": 0.02, "Nb": 0.01, "Sc": 0.0}, "lowest_empty_state_shares": {"O": 0.3, "Si": 0.01, "Hf": 0.02, "Nb": 0.64, "Sc": 0.04}, "threshold_shift_V": 0.194, "largest_force_left_eV_per_angstrom": 0.727, "dopants": {"Nb": {"effective_coordination_number": 4.3, "oxygen_bond_angstrom": 1.899, "share_of_its_oxygens_on_Si": 0.2, "share_of_its_oxygens_on_Hf": 0.48}, "Sc": {"effective_coordination_number": 5.38, "oxygen_bond_angstrom": 2.104, "share_of_its_oxygens_on_Si": 0.0, "share_of_its_oxygens_on_Hf": 0.75}}, "Si_O_Si_bridges": 44, "oxygens_on_one_Si": 8, "O_O_bonds": 0}, "structure_from_the_learned_potentials": {"cell_angstrom": [10.5, 10.5, 29.0], "elements": "O O O O O O O O O Si O O Si Si O Si Si Si O O O O O O O Si O O O O O Si O O O O O O O O O O Si Si Si O Si O O O Si O O O Si Si O O Si Si Si O Si O Si Si O O Si O Si Si O Hf O O O O O O O Hf Hf O O O Hf Hf O Hf O O O Hf Hf O Hf O O O Hf O O O O O O Hf O O O O Hf O O Hf O Hf Hf O O O O Hf O Hf O O O O O Hf O Hf Hf O Hf Hf O Hf O Hf O O O O O Nb O O O Nb O Nb O O Nb O O O O Sc O O O Nb Sc O Nb O", "tags": "10010001001010111010110111011000110111100011001000000010111011111011000022212112122111212112221111111212121121222111112212211211122222122122212211111111111111111111111111", "positions_angstrom": [[0.995, 1.787, 9.944], [7.977, 2.748, 6.672], [0.426, 9.484, 7.255], [6.014, 7.901, 12.419], [2.584, 2.646, 5.545], [4.185, 0.449, 6.006], [9.515, 9.741, 5.068], [1.698, 5.859, 9.717], [2.039, 4.202, 7.571], [7.746, 1.691, 7.868], [8.587, 8.2, 11.649], [6.371, 1.012, 7.411], [2.268, 0.945, 9.343], [0.568, 9.525, 5.628], [4.736, 2.104, 12.522], [5.275, 4.997, 9.479], [1.108, 5.527, 11.202], [9.56, 9.828, 8.042], [6.155, 0.396, 10.157], [1.297, 8.131, 5.131], [6.794, 8.383, 9.786], [3.684, 1.53, 9.91], [8.597, 4.931, 5.431], [10.403, 6.483, 11.703], [7.699, 2.233, 9.39], [0.998, 2.716, 11.272], [0.085, 3.268, 6.043], [7.763, 5.91, 12.501], [5.524, 6.17, 10.561], [8.351, 9.051, 7.287], [9.152, 0.88, 7.872], [5.559, 10.349, 6.664], [2.54, 2.968, 11.689], [8.499, 6.077, 9.973], [2.138, 6.81, 7.307], [2.156, 10.009, 10.145], [9.772, 9.23, 9.498], [7.303, 2.273, 11.936], [0.306, 4.115, 10.992], [9.245, 4.48, 8.015], [2.243, 1.184, 7.697], [7.773, 6.522, 7.382], [8.815, 6.606, 11.468], [5.718, 7.724, 10.859], [9.147, 3.828, 6.506], [1.614, 5.299, 5.248], [3.994, 2.573, 11.13], [8.038, 7.598, 5.045], [1.598, 0.23, 5.295], [6.657, 4.666, 8.642], [1.607, 3.85, 6.053], [4.051, 5.562, 8.565], [10.165, 6.702, 6.411], [6.602, 9.758, 5.524], [7.435, 1.274, 10.66], [1.216, 6.734, 5.972], [7.062, 0.481, 18.236], [5.161, 5.815, 13.562], [5.656, 9.517, 9.439], [2.69, 1.112, 6.128], [6.535, 6.637, 13.337], [0.29, 9.515, 11.898], [9.427, 9.423, 11.055], [4.544, 8.78, 10.392], [1.922, 9.486, 11.701], [8.066, 5.465, 8.562], [4.855, 3.727, 10.398], [8.614, 0.307, 11.151], [8.619, 6.443, 6.009], [5.19, 9.317, 7.896], [2.451, 5.576, 8.319], [8.099, 9.102, 5.675], [5.498, 3.961, 22.137], [4.028, 7.461, 23.525], [2.732, 2.214, 23.9], [4.087, 5.96, 19.776], [5.175, 9.211, 23.95], [9.434, 5.674, 20.154], [8.472, 2.289, 16.346], [8.028, 3.962, 21.947], [7.052, 3.768, 18.213], [6.614, 5.711, 22.428], [1.364, 2.214, 22.425], [6.718, 5.758, 16.706], [2.073, 1.142, 18.035], [1.378, 7.352, 18.289], [1.365, 9.213, 22.423], [3.093, 4.095, 19.813], [10.426, 2.211, 23.951], [2.998, 0.465, 19.854], [1.563, 2.136, 20.308], [2.733, 9.216, 23.897], [2.732, 5.717, 23.899], [4.028, 0.461, 23.527], [8.274, 3.873, 19.873], [4.454, 0.479, 18.282], [5.584, 2.242, 18.618], [9.284, 7.049, 17.985], [4.52, 3.964, 18.374], [4.905, 2.236, 16.483], [5.665, 9.301, 18.565], [2.778, 7.463, 21.94], [4.199, 9.187, 20.023], [5.173, 5.71, 23.95], [0.255, 2.096, 12.59], [7.982, 5.714, 23.904], [6.868, 2.224, 20.275], [0.317, 5.612, 18.682], [0.248, 3.963, 22.138], [4.122, 2.23, 20.081], [0.249, 7.463, 22.137], [10.426, 9.213, 23.95], [9.279, 7.462, 23.53], [9.384, 9.036, 19.698], [6.899, 5.582, 20.246], [3.333, 6.738, 13.462], [1.661, 9.34, 20.169], [10.489, 8.919, 17.83], [4.027, 3.96, 23.528], [8.028, 0.462, 21.946], [6.881, 0.833, 14.48], [7.984, 2.214, 23.905], [8.03, 7.461, 21.946], [0.382, 2.251, 18.666], [1.608, 5.737, 20.297], [6.615, 2.213, 22.43], [6.74, 7.492, 18.47], [9.233, 5.109, 15.876], [2.242, 5.502, 12.325], [2.778, 0.463, 21.941], [5.5, 0.463, 22.138], [9.281, 0.461, 23.529], [0.249, 0.462, 22.134], [1.363, 5.714, 22.424], [2.874, 7.605, 19.743], [5.175, 2.212, 23.955], [6.616, 9.212, 22.427], [8.387, 0.355, 19.789], [5.502, 7.462, 22.137], [9.278, 3.962, 23.532], [7.984, 9.215, 23.903], [8.234, 7.355, 19.86], [2.775, 3.963, 21.944], [10.425, 5.713, 23.953], [1.418, 9.216, 16.422], [9.906, 0.46, 18.146], [9.929, 0.394, 14.758], [3.335, 1.274, 16.516], [9.66, 3.906, 18.306], [9.408, 2.122, 20.089], [1.649, 4.002, 18.383], [0.916, 1.002, 13.965], [3.735, 10.217, 15.82], [7.565, 7.567, 16.477], [6.89, 3.723, 14.572], [4.011, 7.97, 17.779], [3.032, 8.207, 16.104], [7.286, 7.261, 14.65], [6.45, 9.03, 16.557], [2.622, 8.139, 12.171], [6.903, 9.28, 20.269], [5.73, 5.561, 18.546], [4.165, 8.19, 14.661], [2.314, 6.686, 15.248], [1.962, 1.909, 15.247], [7.885, 4.082, 16.264], [8.189, 0.371, 16.078], [2.222, 0.09, 12.914], [6.36, 2.27, 13.549], [9.014, 8.954, 16.434]]}, "structure_after_r2SCAN": {"cell_angstrom": [10.5, 10.5, 29.0], "elements": "O O O O O O O O O Si O O Si Si O Si Si Si O O O O O O O Si O O O O O Si O O O O O O O O O O Si Si Si O Si O O O Si O O O Si Si O O Si Si Si O Si O Si Si O O Si O Si Si O Hf O O O O O O O Hf Hf O O O Hf Hf O Hf O O O Hf Hf O Hf O O O Hf O O O O O O Hf O O O O Hf O O Hf O Hf Hf O O O O Hf O Hf O O O O O Hf O Hf Hf O Hf Hf O Hf O Hf O O O O O Nb O O O Nb O Nb O O Nb O O O O Sc O O O Nb Sc O Nb O", "tags": "10010001001010111010110111011000110111100011001000000010111011111011000022212112122111212112221111111212121121222111112212211211122222122122212211111111111111111111111111", "positions_angstrom": [[0.935, 1.669, 9.818], [7.977, 2.748, 6.672], [0.426, 9.484, 7.255], [5.856, 7.804, 12.346], [2.584, 2.646, 5.545], [4.185, 0.449, 6.006], [9.515, 9.741, 5.068], [1.679, 5.865, 9.698], [2.039, 4.202, 7.571], [7.746, 1.691, 7.868], [8.577, 8.192, 11.678], [6.371, 1.012, 7.411], [2.233, 0.827, 9.286], [0.568, 9.525, 5.628], [4.609, 2.123, 12.523], [5.244, 4.908, 9.451], [1.046, 5.471, 11.14], [9.56, 9.828, 8.042], [6.141, 0.319, 10.154], [1.297, 8.131, 5.131], [6.712, 8.265, 9.762], [3.636, 1.312, 9.963], [8.597, 4.931, 5.431], [10.367, 6.423, 11.701], [7.666, 2.191, 9.414], [0.931, 2.693, 11.057], [0.085, 3.268, 6.043], [7.7, 5.834, 12.36], [5.403, 6.048, 10.601], [8.351, 9.051, 7.287], [9.152, 0.88, 7.872], [5.559, 10.349, 6.664], [2.46, 2.958, 11.473], [8.517, 6.131, 9.926], [2.138, 6.81, 7.307], [2.031, 9.814, 9.888], [9.71, 9.224, 9.507], [7.083, 2.207, 12.001], [0.226, 4.092, 10.804], [9.245, 4.48, 8.015], [2.243, 1.184, 7.697], [7.773, 6.522, 7.382], [8.797, 6.603, 11.434], [5.594, 7.625, 10.78], [9.147, 3.828, 6.506], [1.614, 5.299, 5.248], [3.943, 2.472, 11.086], [8.038, 7.598, 5.045], [1.598, 0.23, 5.295], [6.657, 4.666, 8.642], [1.607, 3.85, 6.053], [4.051, 5.562, 8.565], [10.165, 6.702, 6.411], [6.602, 9.758, 5.524], [7.345, 1.278, 10.719], [1.216, 6.734, 5.972], [7.038, 0.668, 17.702], [5.18, 5.729, 13.605], [5.627, 9.468, 9.442], [2.69, 1.112, 6.128], [6.5, 6.565, 13.203], [0.284, 9.587, 11.861], [9.365, 9.442, 11.06], [4.464, 8.729, 10.339], [1.925, 9.33, 11.461], [8.066, 5.465, 8.562], [4.81, 3.569, 10.246], [8.549, 0.309, 11.187], [8.619, 6.443, 6.009], [5.19, 9.317, 7.896], [2.451, 5.576, 8.319], [8.099, 9.102, 5.675], [5.363, 4.101, 21.589], [3.893, 7.601, 22.976], [2.598, 2.354, 23.352], [4.025, 6.03, 19.197], [5.04, 9.351, 23.402], [9.363, 5.81, 19.707], [9.271, 2.472, 16.188], [7.892, 4.102, 21.399], [7.01, 3.775, 17.684], [6.48, 5.851, 21.88], [1.229, 2.354, 21.877], [7.152, 5.832, 16.437], [2.008, 1.403, 17.42], [1.467, 7.417, 17.736], [1.23, 9.353, 21.874], [2.988, 4.179, 19.236], [10.291, 2.351, 23.403], [2.846, 0.689, 19.257], [1.432, 2.277, 19.714], [2.598, 9.356, 23.349], [2.596, 5.857, 23.35], [3.893, 0.601, 22.979], [8.175, 4.037, 19.361], [4.396, 0.705, 17.726], [5.57, 2.361, 18.152], [9.355, 7.246, 17.612], [4.439, 4.022, 17.763], [4.933, 2.316, 15.52], [5.564, 9.472, 18.027], [2.643, 7.603, 21.392], [4.053, 9.39, 19.49], [5.038, 5.85, 23.402], [0.144, 2.037, 12.33], [7.847, 5.854, 23.356], [6.757, 2.358, 19.784], [0.29, 5.779, 18.203], [0.113, 4.104, 21.59], [4.042, 2.377, 19.584], [0.114, 7.603, 21.589], [10.291, 9.353, 23.402], [9.144, 7.602, 22.982], [9.26, 9.166, 19.34], [6.785, 5.681, 19.685], [3.314, 6.582, 13.264], [1.488, 9.481, 19.394], [10.562, 9.044, 17.596], [3.892, 4.1, 22.98], [7.893, 0.603, 21.397], [7.011, 0.885, 14.443], [7.849, 2.355, 23.357], [7.894, 7.602, 21.398], [0.188, 2.428, 17.906], [1.556, 5.869, 19.786], [6.48, 2.353, 21.882], [6.656, 7.628, 18.022], [9.606, 5.294, 15.345], [2.155, 5.327, 12.281], [2.643, 0.603, 21.393], [5.365, 0.603, 21.59], [9.146, 0.601, 22.98], [0.114, 0.603, 21.586], [1.228, 5.854, 21.876], [2.891, 7.713, 19.209], [5.04, 2.352, 23.406], [6.481, 9.352, 21.879], [8.305, 0.489, 19.293], [5.367, 7.602, 21.589], [9.143, 4.102, 22.983], [7.849, 9.355, 23.355], [8.174, 7.457, 19.372], [2.64, 4.103, 21.395], [10.29, 5.853, 23.404], [1.256, 9.258, 15.94], [9.886, 0.514, 17.737], [9.913, 0.246, 14.352], [3.312, 1.418, 15.894], [9.508, 4.234, 17.78], [9.3, 2.312, 19.427], [1.534, 4.154, 17.821], [0.887, 0.786, 13.476], [3.604, 10.242, 15.524], [7.581, 7.8, 16.124], [7.202, 3.685, 14.463], [3.992, 8.071, 17.33], [2.833, 8.208, 15.748], [7.361, 7.326, 14.354], [6.271, 9.073, 16.105], [2.434, 7.899, 11.897], [6.757, 9.488, 19.733], [5.693, 5.633, 17.945], [3.804, 8.318, 14.2], [2.355, 6.528, 15.048], [1.878, 1.853, 14.685], [8.356, 4.25, 15.934], [8.509, 0.626, 15.817], [2.387, -0.0, 12.534], [6.188, 2.294, 13.717], [8.933, 9.154, 16.216]]}, "run_times": ["melt and quench of 2 cells with the learned potential PET-MAD, 64 runs (170 atoms): 2,147 to 6,907 s each on 4 vCPUs (AMD EPYC, Intel Xeon).", "r²SCAN relaxation, 126 runs (170 atoms): 148 to 974 s each on 16 vCPUs (AMD EPYC, Intel Xeon).", "HSE06 single point, 4 runs (170 atoms): 543 to 800 s each on 16 vCPUs (AMD EPYC, Intel Xeon)."]}